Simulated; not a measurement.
{"formula": "C18H8B2N4S4", "space_group": "P-1", "property": "effective masses", "method": {"name": "r²SCAN+rVV10 without spin–orbit coupling or phonons, as the bare bands' conductivity masses, averaged over each edge's carriers at 300 K", "program": "The DFT code and BoltzTraP2 26.3.1"}, "notes": ["A carrier's mass is the harmonic mean over directions.", "The distance to the next band is the least at one k-point, among the states within 0.1 eV of the edge.", "A density-of-states mass gives the effective density of states at 300 K, and can lie under the conductivity mass where a band isn't parabolic.", "Coordinates of k are in the reciprocal axes of the conventional cell."], "caution": "The crystal's structure or ground state is in some doubt; see the notes after the results.", "structure": {"cell": {"a": 6.769, "b": 7.12, "c": 10.568, "alpha": 80.98, "beta": 79.33, "gamma": 63.98}, "sites": [["C", "2i", 0.0079, 0.2767, 0.2275], ["C", "2i", 0.0536, 0.9397, 0.337], ["C", "2i", 0.113, 0.9552, 0.002], ["C", "2i", 0.145, 0.079, 0.2782], ["C", "2i", 0.1744, 0.0023, 0.6591], ["C", "2i", 0.2185, 0.665, 0.7672], ["C", "2i", 0.2201, 0.7486, 0.0592], ["C", "2i", 0.2394, 0.07, 0.9486], ["C", "2i", 0.31, 0.8044, 0.7121], ["H", "2i", 0.0788, 0.3851, 0.183], ["H", "2i", 0.3217, 0.0311, 0.2732], ["H", "2i", 0.3244, 0.5108, 0.8069], ["H", "2i", 0.4862, 0.7578, 0.7092], ["B", "2i", 0.0134, 0.3861, 0.5408], ["N", "2i", 0.3, 0.5794, 0.1072], ["N", "2i", 0.3379, 0.1677, 0.9043], ["S", "2i", 0.2097, 0.6917, 0.408], ["S", "2i", 0.2718, 0.1886, 0.5865]], "relaxed_in": "r²SCAN+rVV10", "starting_structure": "a measured one from the Crystallography Open Database"}, "values": {"electron_mass_mₑ": 8.1, "electron_masses_by_direction_mₑ": {"at 7° from b": 3.7, "at 12° from the normal to the ab plane": 13, "at 2° from the normal to the bc plane": 40}, "electron_density_of_states_mass_mₑ": 6.6, "effective_density_of_conduction_states_at_300_K_per_cm3": 4.2e+20, "conduction_bottom_at": "zone-boundary point k = (0.5, 0.5, 0)", "distance_to_the_next_conduction_band_eV": 1.76, "hole_mass_mₑ": 3.6, "hole_masses_by_direction_mₑ": {"at 3° from b": 1.4, "at 8° from the normal to the ab plane": 9.5, "at 2° from the normal to the bc plane": 27}, "hole_density_of_states_mass_mₑ": 6.0, "effective_density_of_valence_states_at_300_K_per_cm3": 3.7e+20, "valence_top_at": "near k = (−0.11, 0.06, 0.42)", "distance_to_the_next_valence_band_eV": 0.04}, "ground_state": {"method": "r²SCAN+rVV10", "program": "dft", "energy_above_hull_meV_per_atom": 424, "magnetic_order": "none"}, "notes_on_the_results": {"notes": ["The remaining notes are on the crystal's structure and ground state.", "In our tests on crystals of molecules, so narrow a gap in r²SCAN+rVV10 was typically 25 to 40% narrower than HSE06's, which may itself be too narrow."], "on_the_method": {"known_error": "We have no test on crystals of molecules or on bands as narrow as its electrons' and holes', whose masses depend strongly on the functional, and whose real carriers often hop as small polarons."}}, "run_times": {"this_property": ["r²SCAN+rVV10 single point with band energies, 6 runs (36 atoms, 24 k-points): from 6 s (bands at 1 k-point) to 29 s (bands at 320 k-points) on 16 vCPUs (AMD EPYC), summing to 1.8 min.", "BoltzTraP2, band interpolation and Boltzmann transport (36 atoms, 4 bands, 591 irreducible k-points): 6 s on 4 vCPUs (AMD EPYC).", "Together these used 29 vCPU-minutes."]}}